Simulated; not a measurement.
{"formula": "CuAg2Zn3", "space_group": "Cmmm", "property": "optical response and colour of a metal", "method": {"name": "r²SCAN", "program": "dft", "known_error": "In our tests on 21 metals, its reflectance near 633 nm missed the measured one by 4 percentage points in the median, but by 19 to 28 in copper, TiN and AuAl₂, and in an earlier test by 38 in VN."}, "notes": ["The spectrum is that of independent particles, without local fields or spin–orbit coupling. The free electrons' damping isn't calculated, but taken as 0.1 eV. The transitions between bands are smeared by 0.1 eV, and their lifetimes, which would smooth peaks and dips, are left out.", "A reflectance is a flat surface's at normal incidence, and the colour is that of its mirror reflection in daylight. They and ε are means over polarisations. The film is free-standing and has that mean ε, and the sunlight is AM1.5G. The sphere is far smaller than the wavelength, and a value for a range is a mean over photon energy. The dip is the lowest clear local minimum from 390 to 750 nm, and its place is only rough.", "r²SCAN puts the filled d bands of Ag too high, so any transitions from them begin too low, in a true metal by some tenths of an eV.", "The lowest plasmon is taken as the first energy at which ε₁ rises through zero with an ε₂ under 2, or under 5 if that zero is sharp. The strongest peak of energy loss can lie far higher. Over 8 eV ε₁ often grazes zero, so the plasmon can be many eV wide, and another zero could have counted. Its energy hasn't been tested against measurement."], "structure": {"cell": {"a": 4.289, "b": 12.916, "c": 6.287}, "sites": [["Cu", "4i", 0, 0.3421, 0], ["Ag", "2a", 0, 0, 0], ["Ag", "2d", 0, 0, 0.5], ["Ag", "4j", 0, 0.3348, 0.5], ["Zn", "4l", 0, 0.5, 0.2417], ["Zn", "8n", 0, 0.1765, 0.2223]], "relaxed_in": "r²SCAN", "starting_structure": "a calculated one from the Alexandria database"}, "values": {"unscreened_plasma_energy_of_free_electrons_eV": 8.02, "least_unscreened_plasma_energy_over_polarisations_eV": 7.21, "polarisation_of_plasmon_and_onset": "along a", "lowest_plasmon_eV": 11.18, "interband_onset_eV": null, "reflectance_percent": {"450 nm": 54, "550 nm": 58, "633 nm": 87, "650 nm": 89}, "permittivity_at_633_nm": {"ε1": -13, "ε2": 3.8}, "dip_in_reflectance": {"wavelength_nm": 490, "reflectance_percent": 51}, "interband_ε2": {"0.5 eV": 113, "0.75 eV": 45, "1 eV": 17, "1.25 eV": 6.9, "1.5 eV": 3.7, "2 eV": 3.2, "3 eV": 11, "5 eV": 3.5}, "plasmonic_quality_−ε1/ε2_at_633_nm": 3.5, "colour_CIELAB": {"L*": 84, "a*": 15, "b*": 10, "C*": 18}, "sunlight_absorbed_by_an_opaque_piece_percent": 19, "daylight_through_a_10_nm_film_percent": 46, "width_of_hyperbolic_range_eV": 0.0, "absorption_of_a_small_sphere_in_water_um2_per_um3": {"400 to 700 nm": 23, "700 to 1350 nm": 0.78}, "mean_interband_ε2_from_800_to_2500_nm": 29}, "ground_state": {"method": "r²SCAN", "program": "dft", "energy_above_hull_meV_per_atom": 35, "magnetic_order": "none"}, "notes_on_the_results": {"notes": ["The free electrons' plasma energy is 8.02 eV (8.6 along a, 7.2 along b and 8.2 along c). The plasmon is given for light polarised along a, where the crystal conducts best. With the transitions between bands, the lowest plasmon lies at 11.18 eV, where that polarisation's ε₁ rises through zero and ε₂, with the free electrons' part, is 1.6.", "Up to 8 eV, the mean ε₂ of the transitions between bands has a local peak of 11 at 2.8 eV. For light polarised along a, the ε₂ of the transitions between bands is already over 1 at 0.3 eV, the lowest energy that is looked at, so no onset is given. A clear window, in which it stays under 1 just above the plasmon, is looked for only where the plasmon lies under 5 eV.", "At 633 nm, depending on the polarisation, it reflects 88% along a, 86% along b and 87% along c, a contrast of 2 points.", "Between 0.5 and 5 eV, a small sphere of it in water absorbs with its most prominent peak at 2.24 eV, where its cross-section for each volume is 32 μm² per μm³ and ε is −4.9 + 6.8i for the polarisation that absorbs most. By 5 eV that cross-section has risen further, to 149. The sphere's plasmon needs ε₁ near −3.5 and a small ε₂."]}, "run_times": {"this_property": ["r²SCAN single point with independent-particle optics (12 atoms, 360 k-points, 180-point k-mesh for the optics, 149 bands, k·p interpolation between the k-points): 2.8 min on 4 vCPUs (AMD EPYC)."]}}